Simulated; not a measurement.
{"formula": "KMgH2F", "space_group": "P4/mmm", "property": "spin–orbit splittings at the band edges", "method": {"name": "r²SCAN with spin–orbit coupling", "program": "dft", "known_error": "In our tests on 11 semiconductors with no atom heavier than tellurium, r²SCAN's split-off energies were typically 5% under the measured ones (in Carrier and Wei, arXiv:cond-mat/0403409), while its gaps are usually too narrow, and its spin splittings have had only one test against measurement (Sakano et al., arXiv:1205.3005)."}, "notes": ["The bands, and so the gap, were made self-consistent with spin–orbit coupling, with no atom moved.", "The crystal has an inversion, which with time reversal keeps every level twofold, so no band's spins are split.", "The remaining notes are on the crystal's structure and ground state.", "The gap in r²SCAN is typically 20 to 30% too narrow, by our tests."], "values": {"r²SCAN_gap_without_the_coupling_eV": 3.78, "r²SCAN_gap_with_the_coupling_eV": 3.78, "valence_top_at": "Z", "conduction_bottom_at": "M", "valence_spin_splitting_meV": 0, "valence_spin_splitting_coefficient_α_eV_Å": 0, "conduction_spin_splitting_meV": 0, "conduction_spin_splitting_coefficient_α_eV_Å": 0}, "structure": {"cell": {"a": 3.961, "c": 4.038}, "sites": [["K", "1a", 0, 0, 0], ["Mg", "1d", 0.5, 0.5, 0.5], ["H", "2e", 0, 0.5, 0.5], ["F", "1c", 0.5, 0.5, 0]], "relaxed_in": "r²SCAN", "starting_structure": "a calculated one, made by putting other elements into a structure from the Materials Project or the Crystallography Open Database and relaxing it with the learned potential PET-OMat"}, "ground_state": {"method": "r²SCAN", "program": "dft", "energy_above_hull_meV_per_atom": 19, "magnetic_order": "none"}, "notes_on_the_results": {"notes": ["Without the coupling, neither edge is a threefold level that lies clear of the other bands, so no split-off energy is given."]}, "run_times": {"this_property": ["r²SCAN+SOC single point with band energies (5 atoms, 128 k-points, with a search for the band edges over many further k-points): 12 s on 4 vCPUs (Intel Xeon)."]}}